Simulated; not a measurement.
{"formula": "C38H34N6", "space_group": "P-1", "property": "orbital make-up of the electronic states", "method": {"name": "r²SCAN+rVV10, with Löwdin's projections of the states", "program": "our DFT code", "known_error": "In our tests on 61 crystals, our DFT code and VASP agreed within 0.05 eV on a centre and 1 point on a share nine times in ten, but another choice of orbitals often changes a share by 10 to 60% of itself, and typically moves a centre by 0.1 eV, or by 0.3 for an early metal's d and 0.7 for a metal's p."}, "notes": ["Our DFT code projects the states on free atoms' orbitals, made orthogonal by Löwdin's method, and our own script averages over energy, so counts and shares are approximate.", "A shell's centre is the mean energy of the middle 80% of its filled states, over all its element's atoms, and its marks are the means around their 10% and 90% points. Its count includes its share of the bonds, so a formally empty shell has one too.", "Energies are from the valence-band top, and states are counted down to −12 eV. A shell may have gaps between its marks, so its centre is a mean and needn't be a level. Weight in a distant band can pull a mark far out, and the centre too.", "The shares of the highest filled and the lowest empty state are means over any states that are degenerate with them. Those within 0.3 eV can differ, since a flatter band nearby can outweigh that state.", "The rest of the states lies in shells that aren't named, such as most elements' outer s, or in no orbital, as between the atoms."], "caution": "Some of these results are doubtful; see the notes after them.", "structure": {"cell": {"a": 9.136, "b": 9.414, "c": 10.246, "alpha": 79.92, "beta": 65.81, "gamma": 62.85}, "sites": [["C", "2i", 0.0033, 0.0665, 0.0149], ["C", "2i", 0.0193, 0.8615, 0.6235], ["C", "2i", 0.0462, 0.0855, 0.2368], ["C", "2i", 0.0674, 0.8769, 0.835], ["C", "2i", 0.0719, 0.1683, 0.9111], ["C", "2i", 0.0973, 0.294, 0.941], ["C", "2i", 0.1567, 0.3674, 0.8124], ["C", "2i", 0.1688, 0.2867, 0.7038], ["C", "2i", 0.2006, 0.7711, 0.5509], ["C", "2i", 0.2272, 0.3151, 0.5543], ["C", "2i", 0.2484, 0.7815, 0.765], ["C", "2i", 0.248, 0.4191, 0.27], ["C", "2i", 0.2724, 0.7239, 0.397], ["C", "2i", 0.3063, 0.2615, 0.317], ["C", "2i", 0.3052, 0.4555, 0.1259], ["C", "2i", 0.3134, 0.7311, 0.6244], ["C", "2i", 0.42, 0.136, 0.2141], ["C", "2i", 0.4228, 0.3318, 0.0255], ["C", "2i", 0.4782, 0.1742, 0.0691], ["H", "2i", 0.072, 0.109, 0.4296], ["H", "2i", 0.075, 0.326, 0.0457], ["H", "2i", 0.1186, 0.088, 0.71], ["H", "2i", 0.1874, 0.014, 0.1836], ["H", "2i", 0.1524, 0.5135, 0.349], ["H", "2i", 0.1888, 0.4678, 0.7968], ["H", "2i", 0.1677, 0.7335, 0.3657], ["H", "2i", 0.2476, 0.4243, 0.524], ["H", "2i", 0.2571, 0.5785, 0.092], ["H", "2i", 0.3297, 0.8031, 0.3281], ["H", "2i", 0.3382, 0.7489, 0.8202], ["H", "2i", 0.3772, 0.6021, 0.3744], ["H", "2i", 0.4179, 0.1027, 0.8101], ["H", "2i", 0.4548, 0.6595, 0.5705], ["H", "2i", 0.4305, 0.9222, 1.0089], ["H", "2i", 0.4563, 0.9638, 0.3615], ["H", "2i", 0.4702, 0.3582, 0.9125], ["N", "2i", 0.1172, 0.1674, 0.7656], ["N", "2i", 0.2569, 0.2194, 0.4607], ["N", "2i", 0.4696, 0.9799, 0.2579]], "relaxed_in": "r²SCAN+rVV10", "starting_structure": "a measured one from the Crystallography Open Database"}, "values": {"filled_shells": {"C 2p": {"electrons_per_atom": 2.8, "centre_eV": -5.49, "lower_mark_eV": -9.9, "upper_mark_eV": -1.7}, "H 1s": {"electrons_per_atom": 0.6, "centre_eV": -6.71, "lower_mark_eV": -10.6, "upper_mark_eV": -3.9}, "N 2p": {"electrons_per_atom": 3.7, "centre_eV": -5.78, "lower_mark_eV": -10.4, "upper_mark_eV": -1.4}}, "shares_within_0.3_eV_of_the_valence_band_top_percent": {"C 2p": 74, "N 2p": 23, "H 1s": 1, "the rest": 2}, "shares_within_0.3_eV_of_the_conduction_band_bottom_percent": {"C 2p": 66, "N 2p": 28, "H 1s": 1, "the rest": 4}, "shares_of_the_highest_filled_state_percent": {"C 2p": 76, "N 2p": 21, "the rest": 2}, "shares_of_the_lowest_empty_state_percent": {"C 2p": 67, "N 2p": 27, "H 1s": 1, "the rest": 5}}, "ground_state": {"method": "r²SCAN+rVV10", "program": "our DFT code", "energy_above_hull_meV_per_atom": 170, "magnetic_order": "none"}, "notes_on_the_results": {"notes": ["What a shell has below the lowest energy that is counted, as in the 2s bands of N, O and F, is left out, so its count can be short. That limit may run through a band here, so the marks and centres of H 1s and N 2p may depend on it.", "The remaining notes are on the crystal's structure and ground state.", "In our tests on crystals of molecules, so narrow a gap in r²SCAN+rVV10 was typically 25 to 40% narrower than HSE06's, which may itself be too narrow."]}, "run_times": {"this_property": ["Our DFT code, r²SCAN+rVV10 single point with density of states (78 atoms, 36 k-points, 336-point k-mesh for the density of states): 2.3 min on 16 vCPUs (AMD EPYC)."]}}